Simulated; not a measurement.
{"material": "amorphous Ga₂Si₂O₇ on GaN", "family": "amorphous insulators on GaN and silicon carbide", "design": {"channel": "GaN", "host": "Ga", "guest": "Si", "share": 0.5, "nitrogen": 0}, "what": "band alignment of amorphous Ga₂Si₂O₇ on GaN(0001)", "method": "The line-up is the mean of 10 stacks in r²SCAN, and the insulator's edges are the median of 6 vibrating cells in dielectric-dependent PBE0. All were quenched with the learned potential PET-MAD. The channel's edges are HSE06's, with spin–orbit coupling. The code is our DFT code, but for the channel's lattice and spin–orbit shift and the permittivity, which are VASP's. The interfaces are abrupt, with no interlayer. A stack has a gap if r²SCAN gives it over 0.3 eV at its one k-point. The others are averaged in, and the barriers are unsound if they are the majority. The optical permittivity is from r²SCAN in VASP.", "check_against_measurements": {"summary": "Barriers for holes were compared with 18 photoemission values from three groups, mostly of simple oxides on GaN. A change of insulator within one group's values was 0.63 eV off, against 1.03 eV for predicting no change, but among the metal oxides alone it was hardly better than predicting no change. Barriers for electrons failed the same check (1.6 eV off, no better than no change), and oxynitrides, the interface's own dipole and the other properties are unchecked.", "properties": {"barrier for holes": {"bar": "missed, with an error in a change of 0.63 eV, where 0.5 was allowed and predicting no change gives 1.03", "least_change_taken_as_resolved": "0.65 eV"}}, "failed": {"barrier for electrons": "an error in a change of 1.63 eV, against a bar of 0.50 and 1.60 for predicting no change"}}, "known_limit": "Against 12 measured cases on GaN and SiC, ten of this method's conduction edges were within about 0.8 eV, as often high as low. MgO's was about 3 eV too low, and that of an oxide of Al and Ti 1.5 eV too high. So a change in the barrier for electrons between insulators was no better than predicting none.", "caveats": ["By our own rule, a cell is partly crystallised if its cations' strongest Bragg peak is over half a perfect crystal's. Glassy ones have 0.15 to 0.4 of it, and some lie between.", "The hybrid's gaps of these glasses can miss those of real films by about 2 eV either way. Silica's is 9.9 eV against a measured 8.9 (Afanas'ev and Stesmans, 2000), and MgO's barriers on GaN are 2.3 eV for holes and 0.1 for electrons, against a measured 1.2 and 2.8 (Supardan and colleagues, 2019)."], "against_photoemission": "This very pair wasn't compared. In the check's Ga₂O₃ on GaN, the insulator's conduction edge over the channel's valence edge is 0.38 eV below one group's measured value, and the barrier for holes is within 0.1 eV of one group's measured value. In the check's SiO₂ on GaN, the barrier for holes is within 0.1 eV of the median of 2 series of measurements (whose values span 1.2 eV). This design may miss by another amount.", "percent_of_stacks_with_a_gap": 100.0, "channel_gap_ev": 3.154, "values": {"electron_barrier_ev": 2.22, "hole_barrier_ev": 1.463, "insulator_gap_ev": 6.837, "density_g_cm3": 3.171, "optical_permittivity": 2.478}, "standard_errors_of_sampling": {"electron_barrier_ev": 0.164, "hole_barrier_ev": 0.18, "insulator_gap_ev": 0.09, "density_g_cm3": 0.042, "optical_permittivity": 0.021}, "partly_crystallised_but_counted_with_the_rest": {"stacks": "0 of 10", "cells_of_the_glass": "0 of 6"}, "definitions": "The barrier for holes is the channel's valence edge less the insulator's, and that for electrons is the insulator's conduction edge less the channel's. By our own rule, the glass's valence edge passes over one filled level for every 20 anions, which in oxides usually puts it 0.2 to 0.7 eV under the highest, and with nitrogen can put it further. Its conduction edge passes over up to as many empty levels that are spread over fewer than ten atoms.", "run_times": ["r²SCAN and HSE06 on the channel's crystal in our DFT code (4 atoms): 11 s on 16 vCPUs (Intel Xeon).", "melt, quench and vibrations of the glass with PET-MAD, 6 runs (121 atoms): 2,472 to 2,570 s each on 4 vCPUs (AMD EPYC).", "r²SCAN relaxation of the glass in our DFT code, 6 runs (121 atoms): 271 to 536 s each on 16 vCPUs (AMD EPYC, Intel Xeon).", "levels of the glass in our DFT code, once with HSE06 and twice with dielectric-dependent PBE0, 6 runs (121 atoms): 306 to 722 s each on 16 vCPUs (AMD EPYC).", "melt and quench of the insulator on the channel with PET-MAD, 10 runs (298 atoms): 1,031 to 2,038 s each on 16 vCPUs (AMD EPYC, Intel Xeon).", "r²SCAN relaxation of the stack in our DFT code, 10 runs (388 atoms): 245 to 901 s each on 16 vCPUs (AMD EPYC, Intel Xeon)."]}